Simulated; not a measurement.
{"material": "amorphous SiO₂/largely crystalline HfO₂ with an oxide layer of 50% Tb and 50% Tm", "family": "dipole layers between amorphous silica and largely crystalline hafnia", "design": {"dopant": "Tb", "codopant": "Tm", "share": 50}, "added_cations_1e14_per_cm2": {"Tb": 3.63, "Tm": 3.63}, "method": "Learned potentials made this structure. NEP89 quenched the two films, and PET-MAD relaxed them, and then, with every mass set to 25 u, melted the middle of the stack at 5000 K, held it at 3200 K for 4.5 ps, cooled it to 1400 K in 9 ps and then to 100 K, and relaxed it. r²SCAN in our DFT code at 500 eV (PAW, Γ point, dipole correction) then relaxed it for up to 12 steps, towards 0.12 eV/Å. Atoms tagged 0 stayed where the potentials put them, and those tagged 2 moved as one body. The undoped stacks' and crystalline oxides' values were calculated beforehand in our DFT code, with the same PAW files. A threshold shift is the vacuum step of a blank, which is the same stack with a layer of HfO₂, less this stack's. The learned potential is poor for open 4f shells, so it melted Y in place of Tb, and only the DFT relaxation tells the two apart. There Tb is trivalent, with its 4f electrons held in the core, so their levels are left out of the gap. The learned potential is poor for open 4f shells, so it melted Lu in place of Tm, and only the DFT relaxation tells the two apart. There Tm is trivalent, with its 4f electrons held in the core, so their levels are left out of the gap.", "check_against_measurements": "This method missed its check: for six elements, differences between mean shifts were 0.32 V off, where 0.25 was allowed and predicting no change gives 0.44. That supports a large change's direction, and not its size. The other quantities are unchecked. No measured shift was compared for Tb. No measured shift was compared for Tm.", "limits": "There is no silicon channel, gate metal or fixed charge, and the layer was put at the interface by hand. The potentials have no explicit long-range electrostatics. PET-MAD's energies favour large dipoles more than r²SCAN's do, so it probably exaggerates differences between layers. The slab's free faces can set its gap. The melt's height is fixed by an assumed volume for each oxide, which the added thickness mostly repeats.", "note": "This is one small glass. Its step scatters from glass to glass by 0.6 to 1.2 V, depending on the layer, so only the mean of many is a prediction. A state's shares are as our DFT code divides it among the atoms, and another division would give other shares.", "caution": "Some of these results are doubtful; see the notes after them.", "zero_of_the_shifts": "The blank only adds HfO₂ to HfO₂, which should shift nothing, yet its vacuum step lies 0.26 ± 0.05 V from that of the stack with no layer, for an unknown cause. So the zero of these shifts is unsure by about that much, and those from the blank were mostly more negative than the measured ones.", "threshold_shift_of_all_cells_V": {"mean": -0.295, "standard_error": 0.077, "cells": 128, "mean_from_the_stack_with_no_layer": -0.03}, "r2SCAN": {"vacuum_step_hafnia_less_silica_eV": -2.474, "slab_gap_eV": 3.579, "highest_filled_state_shares": {"Si": 0.02, "O": 0.95, "Hf": 0.01, "Tm": 0.01, "Tb": 0.01}, "lowest_empty_state_shares": {"Si": 0.0, "O": 0.4, "Hf": 0.6, "Tm": 0.0, "Tb": 0.0}, "threshold_shift_V": 1.513, "largest_force_left_eV_per_angstrom": 0.598, "dopants": {"Tb": {"effective_coordination_number": 5.9, "oxygen_bond_angstrom": 2.311, "share_of_its_oxygens_on_Si": 0.61, "share_of_its_oxygens_on_Hf": 0.5}, "Tm": {"effective_coordination_number": 5.36, "oxygen_bond_angstrom": 2.231, "share_of_its_oxygens_on_Si": 0.56, "share_of_its_oxygens_on_Hf": 0.44}}, "Si_O_Si_bridges": 39, "oxygens_on_one_Si": 18, "O_O_bonds": 0}, "structure_from_the_learned_potentials": {"cell_angstrom": [10.5, 10.5, 29.0], "elements": "Si O Si O O Si Si O Si O O O O Si O Si O O O O Si O Si O O Si Si Si O O O O Si O O Si O O O Si O O O Si O Si O O O O O O O Si Si O O O O O O O Si Si Si O Si O O Si O O Hf Hf Hf Hf Hf O O O Hf Hf O Hf Hf O O O O O O Hf O O O O O O Hf Hf O Hf O O O O O O Hf O O O Hf O Hf O Hf Hf O O O O O Hf O Hf O O O O O Hf Hf O Hf Hf O O O O O O O O O O Tm Tb Tb O O Tm O Tm O O O O Tb O Tb O O Tm", "tags": "11110010100100000000010111100001010100101010001010110011000111111111001122212222211122112112121211111212111212122212112122121212122112212111212211111111111111111111", "positions_angstrom": [[7.877, 5.174, 8.807], [7.383, 6.441, 12.854], [9.383, 0.023, 11.171], [1.303, 9.949, 14.03], [0.617, 8.298, 5.661], [5.634, 7.336, 8.342], [6.717, 7.326, 14.098], [6.863, 6.361, 8.791], [10.358, 2.672, 16.616], [8.092, 10.269, 7.737], [0.619, 5.64, 5.797], [4.796, 7.826, 9.623], [3.835, 1.949, 5.171], [0.667, 4.243, 6.627], [4.625, 6.351, 7.516], [8.202, 0.136, 6.143], [4.425, 3.103, 7.412], [7.179, 9.641, 5.331], [0.771, 4.534, 8.225], [8.822, 2.155, 8.371], [4.677, 1.736, 8.25], [7.79, 4.761, 10.412], [8.435, 2.931, 7.004], [2.573, 9.372, 9.663], [7.218, 8.863, 14.08], [2.282, 0.69, 13.688], [1.033, 1.916, 11.033], [1.352, 7.004, 6.257], [7.817, 1.752, 6.02], [5.42, 7.312, 5.169], [9.778, 3.491, 6.304], [10.441, 9.665, 10.25], [3.579, 0.453, 5.814], [7.167, 3.917, 12.79], [2.006, 3.444, 6.194], [3.829, 8.755, 10.567], [9.753, 10.49, 5.662], [1.272, 7.04, 7.89], [4.782, 9.915, 11.138], [5.799, 8.831, 5.736], [2.182, 1.186, 12.038], [2.869, 7.014, 5.708], [1.102, 3.518, 11.151], [7.788, 0.97, 8.786], [6.238, 1.427, 8.574], [0.658, 9.84, 6.159], [9.287, 5.947, 8.536], [2.009, 0.063, 5.604], [0.702, 6.035, 10.394], [0.725, 9.852, 7.768], [8.066, 0.437, 10.281], [5.314, 3.758, 14.773], [3.978, 0.544, 7.392], [3.627, 3.347, 6.016], [0.611, 5.009, 11.671], [1.308, 1.244, 9.583], [5.976, 8.555, 7.328], [4.214, 4.76, 5.418], [7.401, 4.099, 7.528], [1.582, 5.393, 12.879], [9.075, 9.787, 12.526], [4.006, 1.994, 9.659], [7.964, 5.101, 12.03], [0.397, 5.981, 8.812], [5.786, 3.256, 13.277], [7.07, 6.873, 15.679], [1.19, 10.118, 9.296], [9.57, 5.035, 12.244], [4.566, 9.791, 5.253], [4.319, 6.324, 5.913], [10.086, 1.462, 11.561], [5.059, 7.281, 14.158], [6.866, 4.388, 22.299], [9.453, 2.635, 23.398], [4.203, 9.637, 23.39], [7.878, 4.495, 18.433], [9.455, 9.635, 23.395], [8.306, 0.888, 23.823], [5.456, 6.136, 21.814], [2.735, 6.137, 22.01], [1.619, 4.388, 22.301], [2.836, 4.371, 18.533], [6.725, 4.406, 20.162], [10.443, 2.576, 19.669], [9.452, 6.134, 23.397], [5.497, 4.391, 23.774], [6.686, 7.787, 20.234], [3.538, 4.155, 16.657], [0.246, 7.89, 23.764], [1.324, 7.826, 20.113], [8.844, 9.255, 16.578], [1.619, 7.888, 22.294], [0.056, 7.472, 15.041], [8.305, 4.388, 23.825], [3.829, 10.017, 18.829], [0.246, 4.383, 23.771], [3.8, 6.162, 18.32], [1.31, 9.594, 18.11], [0.77, 5.973, 15.959], [2.521, 0.81, 18.032], [1.355, 4.271, 20.008], [6.868, 7.883, 22.295], [4.217, 7.916, 19.938], [2.732, 2.64, 22.014], [6.316, 0.914, 20.1], [6.443, 3.018, 17.998], [9.355, 4.44, 19.836], [0.208, 2.63, 21.815], [5.431, 2.751, 19.751], [7.987, 6.134, 22.004], [6.504, 6.066, 18.069], [5.453, 2.646, 21.814], [6.869, 0.888, 22.296], [2.732, 9.639, 22.002], [2.851, 8.106, 18.434], [5.495, 0.889, 23.762], [0.043, 9.643, 19.676], [5.6, 9.487, 19.693], [8.306, 7.881, 23.823], [3.446, 0.933, 16.405], [7.982, 2.64, 22.009], [3.056, 7.892, 23.821], [9.38, 0.775, 19.262], [4.203, 2.639, 23.4], [3.57, 8.102, 16.62], [1.617, 0.888, 22.296], [1.309, 6.149, 17.958], [3.056, 0.886, 23.821], [9.134, 2.973, 17.731], [0.205, 9.639, 21.81], [5.496, 7.888, 23.766], [7.942, 7.742, 17.444], [5.315, 6.219, 19.76], [3.055, 4.391, 23.831], [4.204, 6.138, 23.4], [10.452, 6.241, 19.528], [5.455, 9.634, 21.807], [0.223, 4.019, 15.794], [3.758, 2.372, 18.676], [1.33, 0.989, 20.112], [0.212, 6.133, 21.817], [9.38, 8.019, 19.206], [0.246, 0.883, 23.769], [7.979, 9.635, 22.013], [4.213, 4.429, 20.003], [9.846, 1.288, 15.985], [5.821, 10.414, 14.238], [2.834, 8.054, 13.826], [9.7, 9.454, 14.512], [2.149, 2.123, 14.384], [6.781, 9.304, 18.082], [4.927, 2.42, 16.46], [4.414, 3.515, 12.433], [8.07, 0.635, 17.313], [6.461, 0.944, 15.95], [9.162, 5.978, 17.722], [3.156, 7.954, 11.807], [3.738, 10.418, 13.724], [2.913, 4.08, 13.998], [2.579, 6.072, 15.16], [4.684, 6.244, 16.208], [1.074, 2.503, 17.825], [5.985, 1.642, 13.084], [4.346, 1.365, 11.509]]}, "structure_after_r2SCAN": {"cell_angstrom": [10.5, 10.5, 29.0], "elements": "Si O Si O O Si Si O Si O O O O Si O Si O O O O Si O Si O O Si Si Si O O O O Si O O Si O O O Si O O O Si O Si O O O O O O O Si Si O O O O O O O Si Si Si O Si O O Si O O Hf Hf Hf Hf Hf O O O Hf Hf O Hf Hf O O O O O O Hf O O O O O O Hf Hf O Hf O O O O O O Hf O O O Hf O Hf O Hf Hf O O O O O Hf O Hf O O O O O Hf Hf O Hf Hf O O O O O O O O O O Tm Tb Tb O O Tm O Tm O O O O Tb O Tb O O Tm", "tags": "11110010100100000000010111100001010100101010001010110011000111111111001122212222211122112112121211111212111212122212112122121212122112212111212211111111111111111111", "positions_angstrom": [[7.873, 5.172, 8.722], [7.423, 6.18, 12.484], [9.394, 0.133, 11.165], [1.474, 9.642, 13.712], [0.617, 8.298, 5.661], [5.634, 7.336, 8.342], [6.929, 6.949, 13.853], [6.863, 6.361, 8.791], [10.416, 2.079, 15.996], [8.092, 10.269, 7.737], [0.619, 5.64, 5.797], [4.764, 7.76, 9.613], [3.835, 1.949, 5.171], [0.667, 4.243, 6.627], [4.625, 6.351, 7.516], [8.202, 0.136, 6.143], [4.425, 3.103, 7.412], [7.179, 9.641, 5.331], [0.771, 4.534, 8.225], [8.822, 2.155, 8.371], [4.677, 1.736, 8.25], [7.725, 4.51, 10.197], [8.435, 2.931, 7.004], [2.646, 9.42, 9.791], [7.665, 8.367, 13.86], [2.359, 0.466, 13.544], [1.126, 1.895, 10.93], [1.352, 7.004, 6.257], [7.817, 1.752, 6.02], [5.42, 7.312, 5.169], [9.778, 3.491, 6.304], [10.491, 9.715, 10.325], [3.579, 0.453, 5.814], [7.292, 3.662, 12.604], [2.006, 3.444, 6.194], [3.872, 8.625, 10.651], [9.753, 10.49, 5.662], [1.272, 7.04, 7.89], [5.018, 9.66, 11.238], [5.799, 8.831, 5.736], [2.233, 1.177, 11.96], [2.869, 7.014, 5.708], [1.355, 3.483, 11.098], [7.788, 0.97, 8.786], [6.238, 1.427, 8.574], [0.658, 9.84, 6.159], [9.299, 5.97, 8.577], [2.009, 0.063, 5.604], [0.781, 5.98, 10.406], [0.725, 9.852, 7.768], [8.069, 0.452, 10.27], [5.605, 3.371, 14.627], [3.978, 0.544, 7.392], [3.627, 3.347, 6.016], [0.596, 4.86, 11.585], [1.353, 1.23, 9.484], [5.976, 8.555, 7.328], [4.214, 4.76, 5.418], [7.401, 4.099, 7.528], [1.248, 5.083, 13.055], [8.893, 10.038, 12.544], [3.942, 1.944, 9.624], [7.968, 4.828, 11.762], [0.412, 5.978, 8.817], [5.951, 2.968, 13.094], [7.271, 6.289, 15.328], [1.232, 10.096, 9.301], [9.55, 4.717, 11.954], [4.566, 9.791, 5.253], [4.319, 6.324, 5.913], [10.143, 1.568, 11.446], [5.3, 7.096, 13.907], [6.841, 3.664, 21.672], [9.428, 1.911, 22.77], [4.178, 8.913, 22.763], [7.865, 3.769, 17.843], [9.43, 8.91, 22.768], [8.281, 0.164, 23.196], [5.432, 5.412, 21.187], [2.71, 5.413, 21.383], [1.594, 3.664, 21.674], [2.782, 3.66, 17.849], [6.683, 3.666, 19.545], [10.402, 1.896, 19.062], [9.427, 5.41, 22.77], [5.472, 3.666, 23.147], [6.683, 7.07, 19.529], [3.449, 3.362, 16.015], [0.222, 7.166, 23.136], [1.312, 7.105, 19.508], [8.978, 8.649, 16.407], [1.594, 7.164, 21.666], [0.559, 7.286, 14.715], [8.28, 3.664, 23.198], [3.719, 9.318, 18.383], [0.221, 3.659, 23.144], [3.767, 5.451, 17.675], [1.265, 8.874, 17.512], [0.891, 5.465, 15.186], [2.448, 0.099, 17.532], [1.323, 3.616, 19.398], [6.843, 7.159, 21.668], [4.184, 7.169, 19.362], [2.707, 1.916, 21.386], [6.281, 0.187, 19.516], [6.476, 2.144, 17.404], [9.303, 3.682, 19.291], [0.183, 1.906, 21.188], [5.398, 2.018, 19.122], [7.962, 5.41, 21.376], [6.429, 5.281, 17.481], [5.428, 1.922, 21.187], [6.844, 0.164, 21.668], [2.707, 8.914, 21.375], [2.809, 7.38, 17.874], [5.47, 0.165, 23.135], [-0.019, 8.958, 19.042], [5.508, 8.789, 19.092], [8.281, 7.156, 23.196], [3.354, 0.093, 15.912], [7.957, 1.915, 21.382], [3.031, 7.167, 23.193], [9.333, 0.128, 18.742], [4.178, 1.915, 22.773], [3.68, 7.552, 16.148], [1.592, 0.163, 21.669], [1.28, 5.435, 17.298], [3.031, 0.162, 23.194], [9.158, 2.308, 17.132], [0.18, 8.915, 21.183], [5.472, 7.164, 23.139], [7.937, 7.174, 17.19], [5.25, 5.462, 19.135], [3.03, 3.667, 23.204], [4.179, 5.414, 22.772], [10.464, 5.477, 18.92], [5.43, 8.909, 21.18], [0.153, 3.515, 15.289], [3.754, 1.641, 18.047], [1.297, 0.279, 19.514], [0.187, 5.409, 21.189], [9.346, 7.31, 18.814], [0.221, 0.159, 23.142], [7.954, 8.911, 21.386], [4.167, 3.695, 19.342], [9.868, 0.661, 15.448], [6.265, 9.908, 13.262], [2.951, 7.884, 13.998], [9.844, 9.163, 14.325], [1.889, 1.754, 14.38], [6.659, 8.751, 17.474], [4.89, 1.571, 15.831], [4.523, 3.244, 12.327], [7.944, 0.082, 16.802], [6.519, 0.278, 15.251], [9.077, 5.331, 17.332], [3.204, 7.843, 11.872], [3.946, 10.571, 13.473], [2.84, 3.576, 13.682], [2.824, 5.561, 14.794], [4.922, 5.565, 15.692], [1.083, 1.874, 17.248], [6.202, 1.417, 12.685], [4.401, 1.173, 11.399]]}, "notes_on_the_results": {"known_limit": "Where our DFT code holds a lanthanide's 4f shell in the core, it uses pslibrary's PAW files with an added f projector. That projector was set by agreement with VASP, so a repeat in VASP isn't wholly independent. "}, "run_times": ["melt and quench of 2 cells with the learned potential PET-MAD, 64 runs (164 atoms): 1,967 to 5,433 s each on 4 vCPUs (AMD EPYC, Intel Xeon).", "r²SCAN relaxation in our DFT code, 128 runs (164 atoms): 155 to 978 s each on 16 vCPUs (AMD EPYC, Intel Xeon).", "HSE06 single point in our DFT code, 4 runs (164 atoms): 608 to 1,750 s each on 16 vCPUs (AMD EPYC, Intel Xeon)."]}